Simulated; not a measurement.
{"formula": "BaCuV2O7", "space_group": "Pnma", "property": "vacancy", "of": {"defect": "V vacancy", "site": ["V", "4c", 0.3941, 0.25, 0.8568], "charge": 0}, "method": {"name": "r²SCAN supercell, relaxed in a fixed cell", "program": "dft", "known_error": "In 25 pure metals the vacancy's energy was 0.3 eV from the measured one on average and up to 1.1 eV off, and five vacancies other than O's in compounds with a gap were 0.2 to 1.1 eV too low; no alloy or metallic compound was checked, and of magnetic compounds only two oxides, whose O vacancies were 0.3 and 0.9 eV too high."}, "notes": ["It is in a ferromagnetic supercell of 88 atoms that repeats every 9.3 Å.", "In the compound the chemical potential of V is at most its element's, and wherever it is lower, the vacancy costs less by as much.", "Only the neutral defect was calculated, though in a crystal with a gap a charged one may cost less.", "An element's sites are numbered in the order in which the structure lists them.", "The remaining notes are on the crystal's structure and ground state.", "r²SCAN can choose the wrong magnetic order, or give one to a crystal that really has none."], "caution": "Some of these results are doubtful; see the notes after them.", "structure": {"cell": {"a": 15.068, "b": 5.494, "c": 7.483}, "sites": [["Ba", "4c", 0.2009, 0.25, 0.1171], ["Cu", "4c", 0.1328, 0.25, 0.6143], ["V", "4c", 0.3941, 0.25, 0.8568], ["V", "4c", 0.4097, 0.25, 0.3862], ["O", "4c", 0.0174, 0.25, 0.1396], ["O", "4c", 0.374, 0.25, 0.6185], ["O", "4c", 0.4965, 0.25, 0.9192], ["O", "8d", 0.142, 0.4995, 0.7976], ["O", "8d", 0.1622, 0.4996, 0.4372]], "relaxed_in": "r²SCAN", "starting_structure": "a measured one from the Crystallography Open Database"}, "values": {"formation_energy_with_its_atom_put_in_its_element_eV": 10.96, "the_same_with_no_atom_moved_eV": 15.84, "element_as": "bcc V (space group Im-3m)", "change_of_net_moment_muB": -1.0}, "ground_state": {"method": "r²SCAN", "program": "dft", "energy_above_hull_meV_per_atom": 0, "magnetic_order": "ferromagnetic", "kind_of_order_is_decided_in_this_method": false}, "notes_on_the_results": {"notes": ["Those differ slightly, which adds to the error of any difference between the runs, and can by itself fail a check.", "Of the sites that DFT relaxed, the cheapest is V1.", "Relaxing moves the nearest atoms: 4 O by between 0.90 Å inwards and 0.23 Å outwards. That counts only the distance from the site, and the whole move is up to 1.54 Å. The distances that shorten by 0.4 Å or more, to under 3.6 Å, are 2 O–O from 2.76 to 1.35 Å, 1 Ba–O from 4.69 to 3.27 Å, 1 O–V from 3.73 to 3.23 Å, 2 Cu–O from 3.67 to 3.02 Å, 1 O–O from 2.75 to 2.24 Å and 2 O–O from 3.78 to 2.96 Å.", "The crystal's gap in r²SCAN is 1.40 eV, and the vacancy leaves 1.0 empty states in it, about 0.9 eV above the valence band.", "A learned potential (PET-OMat) gave DFT its first guesses. It also pushed the atoms around this vacancy to look for other minima, and the lowest that it reached in that way led DFT to a higher form. 18 further starting structures for DFT had a new bond or two between the vacancy's anions, or one anion moved into the empty site. Those gave no clearly lower form. Also relaxed: V2 from a pushed guess, 0.13 eV higher (its largest move is O's 2.00 Å and its shortest new contact is O–O at 1.28 Å); V2 from its first guess, 0.17 eV higher (its largest move is O's 1.81 Å and its shortest new contact is O–O at 1.35 Å); V2 from a starting structure with bonded anions, 0.36 eV higher (its largest move is O's 1.66 Å and its shortest new contact is O–O at 1.20 Å); V1 from a starting structure with bonded anions, 0.36 eV higher; V1 from a pushed guess, 0.38 eV higher; V1 from a starting structure with bonded anions, 0.79 eV higher; V2 from a starting structure with bonded anions, 1.59 eV higher; V2 from a starting structure with bonded anions, 2.18 eV higher; V1 from a starting structure with bonded anions, 2.21 eV higher; V2 from a starting structure with bonded anions, 2.26 eV higher; V1 from a starting structure with bonded anions, 2.27 eV higher; V1 from a starting structure with bonded anions, 2.36 eV higher; and 6 more.", "The remaining notes are on the crystal's structure and ground state.", "The magnetic order is undecided, since the lowest states are too close to rank with confidence.", "Without a U, the gap in r²SCAN of a compound with moments on an open d shell can be several times too narrow."]}, "run_times": {"this_property": ["The learned potential PET-OMat, relaxations of a supercell with a vacancy (87 atoms, 2 defect positions): 7.2 min on 16 vCPUs (AMD EPYC).", "r²SCAN relaxation in a fixed cell, 24 runs (4 k-points, spin-polarised): from 45 s (88 atoms, 5 steps) to 4.9 min (87 atoms, 16 steps) on 16 vCPUs (AMD EPYC), summing to 45 min.", "r²SCAN single point, 9 runs (spin-polarised): from 21 s (44 atoms, 32 k-points) to 2.6 min (87 atoms, 4 k-points) on 16 vCPUs (AMD EPYC), summing to 9.0 min.", "r²SCAN single point (44 atoms, 8 k-points, spin-polarised): 38 s on 4 vCPUs (AMD EPYC).", "r²SCAN relaxation in a fixed cell, with its SCF unconverged (87 atoms, 4 k-points, spin-polarised, 1 step): 9.2 min on 16 vCPUs (AMD EPYC).", "r²SCAN relaxation in a fixed cell (87 atoms, 4 k-points, spin-polarised, 13 steps): 61 min on 32 vCPUs (AMD EPYC).", "r²SCAN relaxation in a fixed cell (87 atoms, 4 k-points, spin-polarised, 18 steps): 23 min on 16 vCPUs (AMD EPYC).", "Together these used 57 vCPU-hours.", "Its runs, timed or not, include those on the perfect crystal, but not any shared ones behind its element's energy."]}}